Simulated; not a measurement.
{"formula": "CsTmZnSe3", "space_group": "Cmcm", "property": "point defect", "of": {"defect": "F on Se's site", "site": ["Se", "8f", 0, 0.3822, 0.5556]}, "method": {"name": "HSE06 supercell at one k-point, with the atoms held where r²SCAN+rVV10 left them after a search in PBEsol, and corrected for its size", "program": "VASP 6.6.1, with our DFT code for the band gap and the permittivities, and pydefect 0.10.1 for the correction"}, "notes": ["Charges from +1 to −1 were calculated, in a supercell of 48 atoms whose images lie 10.0 Å apart. There, at one mean-value k-point, away from Γ, VASP relaxed 13 defect structures with PBEsol, and then, with r²SCAN+rVV10, the best at each charge that the defect held. A relaxation stops, often at its first step in the second functional, once it is predicted to gain under 4 meV more in the first or 8 meV in the second, and that gain is counted. One that runs out of steps may have up to 50 meV left. The size correction (after Kumagai and Oba) uses a static permittivity of 6.7 to 12.2 by axis. Of two sites it is on the one that is lowest at a charge of +1, by 0.56 eV in PBEsol. Its other charges were started only there, and on another site its levels may differ.", "Only the nearest neighbours are listed, so longer bonds may be left out.", "The remaining notes are on the crystal's structure and ground state.", "Tm is calculated as trivalent, with its 4f electrons held in the core, so their moment and levels are left out. Its PAW file is pslibrary's, regenerated with an added f projector that was set by agreement with VASP.", "Tm's empty 4f level may really lie below the conduction band, and narrow the gap.", "The gap in r²SCAN+rVV10 is usually too narrow, unless a real 4f level lies inside it."], "caution": "Some of these results are doubtful; see the notes after them.", "values": {"host_band_gap_eV": 3.07, "stable_charges": [1, -1], "transition_levels": [{"charges": "+1/-1", "above_valence_band_eV": 2.24, "below_conduction_band_eV": 0.82}]}, "structure": {"cell": {"a": 4.08, "b": 15.806, "c": 10.761}, "sites": [["Cs", "4c", 0, 0.2583, 0.25], ["Tm", "4a", 0, 0, 0], ["Zn", "4c", 0, 0.5407, 0.25], ["Se", "4c", 0, 0.946, 0.25], ["Se", "8f", 0, 0.3822, 0.5556]], "relaxed_in": "r²SCAN+rVV10", "starting_structure": "a measured one from the Crystallography Open Database"}, "ground_state": {"method": "r²SCAN+rVV10", "program": "our DFT code", "energy_above_hull_meV_per_atom": 0, "magnetic_order_without_4f_moments": "none"}, "notes_on_the_results": {"notes": ["VASP then ran HSE06 on three of the defect's structures and on the perfect cell, with the atoms held. Those are the states that were stable in r²SCAN or might become so, and the hybrid hasn't tested any other charge. The valence-band top is the perfect cell's highest level, moved by r²SCAN's step from its k-point to the true top, and the gap of 3.1 eV is HSE06's by our DFT code. The 4f electrons of Tm are held in the core, so any band edge, level or trapping that they would bring is left out.", "As the Fermi level rises through the gap, the defect's charge goes from +1 to −1. (+1/−1) lies 2.24 eV above the valence-band top and 0.82 eV below the conduction-band bottom. It takes more than one electron at once (negative U), and there the charge 0 lies 0.15 eV higher.", "Counting from the valence-band top, the study from r²SCAN+rVV10's energies, in the same gap, has (+1/−1) at 2.09 eV.", "At a charge of +1, it has 2 Tm at 2.23 Å, where Se had 1 Zn at 2.42 Å and 2 Tm at 2.83 Å (of which 1 Zn is now 2.74 Å away), and lies 1.0 Å off the site. At a charge of −1, it has 2 Tm at 2.23 Å, 2 Zn at 2.93 to 3.08 Å and 1 Cs at 3.18 Å, where Se had 1 Zn at 2.42 Å and 2 Tm at 2.83 Å, and lies 1.3 Å off the site.", "HSE06 often makes so wide a gap too narrow, by a few tenths of an eV or, in the widest, by over 2 eV, so levels may lie further from one edge or both than is given, and one just inside the true gap may be missed."], "on_the_method": {"known_error": "Twenty donors' levels were 0.13 eV from measured ones on average, but the eight deeper than 0.1 eV were 0.3 off and the worst 1.2."}}, "run_times": {"this_property": ["Our DFT code, r²SCAN single point, 2 runs (12 atoms): 14 s (48 k-points) and 20 s (120 k-points) on 4 vCPUs (Intel Xeon).", "Our DFT code, r²SCAN single point with band energies (12 atoms, 48 k-points, bands at 52 k-points): 13 s on 16 vCPUs (Intel Xeon).", "Our DFT code, r²SCAN single point with band energies, 2 runs (12 atoms): 13 s (48 k-points, bands at 8 k-points) and 27 s (81 k-points, bands at 4 k-points) on 4 vCPUs (Intel Xeon).", "Our DFT code, HSE06 single point with band energies (12 atoms, 48 k-points, bands at 1 k-point): 2.8 min on 16 vCPUs (Intel Xeon).", "Our DFT code, r²SCAN DFPT Γ-point phonons, permittivity and Born charges with their ground state (12 atoms, 81 k-points, 768-point k-mesh for the field's response in a reduced basis): 26 min on 16 vCPUs (Intel Xeon).", "pydefect, finite-size charge corrections, 13 runs: 2 to 3 s each on 4 vCPUs, summing to 31 s.", "Its runs, timed or not, include those on the perfect crystal, and the semilocal search for the defect's structures."]}}